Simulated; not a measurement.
{"formula": "Mg2RuO4", "space_group": "P4_122", "property": "piezoelectric response", "method": {"name": "r²SCAN, from the Berry phases and stresses of strained cells, the Born charges and the vibrations at Γ, at 0 K, with those charges from Berry phases, and with the electronic permittivity in PBEsol+U (U = 3.5 eV on Ru), in its magnetic order", "program": "dft", "known_error": "In our tests of r²SCAN on three crystals like wurtzite, d₃₃ was 2 to 20% from the measured one, and a soft crystal's coefficients, or those whose electrons' and atoms' parts largely cancel, can be much further off; none of those tests was on a magnet."}, "notes": ["Those differ slightly, which adds to the error of any difference between the runs, and can by itself fail a check.", "The coefficients are the independent ones of one domain, in Voigt's notation, with x along a and y in the plane of a and b. e is for a held strain, and d for a free crystal. Both change sign in the inverted crystal.", "The remaining notes are on the crystal's structure and ground state.", "r²SCAN can choose the wrong magnetic order, or give one to a crystal that really has none."], "caution": "Some of these results are doubtful; see the notes after them.", "values": {"largest_longitudinal_e_C_per_m2": 0.0, "largest_longitudinal_d_pC_per_N": 0.0, "largest_shear_d_pC_per_N": 0.3, "size_of_hydrostatic_d_pC_per_N": 0.0, "largest_longitudinal_g_mV_m_per_N": 0.0, "largest_thickness_coupling_k2_percent": 0.0, "largest_shear_thickness_coupling_k2_percent": 0.0, "largest_clamped_film_e31f_C_per_m2": 0.02, "largest_harvesting_figure_GPa": 0.01, "e_C_per_m2": {"e14": 0.02}, "d_pC_per_N": {"d14": 0.3}, "elastic_constants_GPa": {"C11": 275, "C12": 94.5, "C13": 131, "C33": 214, "C44": 81.6, "C66": 50.0}}, "structure": {"cell": {"a": 6.006, "c": 8.396}, "sites": [["Mg", "4a", 0, 0.2555, 0], ["Mg", "4c", 0.2374, 0.2374, 0.375], ["Ru", "4b", 0.5, 0.2623, 0], ["O", "8d", 0.0352, 0.2616, 0.7546], ["O", "8d", 0.2539, 0.4932, 0.993]], "relaxed_in": "r²SCAN", "starting_structure": "a calculated one from the Alexandria database"}, "ground_state": {"method": "r²SCAN", "program": "dft", "energy_above_hull_meV_per_atom": 35, "magnetic_order": "antiferromagnetic"}, "notes_on_the_results": {"notes": ["Perturbation theory here doesn't take r²SCAN with spin, so the electronic permittivity, on which k² and g rest in part, is PBEsol+U's. HSE06 gave no electronic permittivity. One of its runs stopped before its end. So PBEsol stood in for HSE06, with a U of 3.5 eV on Ru. In our tests PBEsol+U's value was 8 to 34% above HSE06's in seven magnets, and 81% in one with a narrow gap, so it doesn't compare well with another crystal's in HSE06.", "Its symmetry allows a shear response alone, and no longitudinal one. Of e₁₄, 0.00 comes from the electrons with the atoms held, and +0.02 from the atoms' shifts.", "A plate's most nearly longitudinal thickness vibration has a coupling k² of under 0.1%, however the plate is cut. A shear thickness vibration's k² is under 0.1% in any cut.", "In a film that its substrate holds in the plane, the transverse coefficient e₃₁,f, which is the charge on its faces for a stretch in the plane, is up to 0.02 C/m² in size, with the film's normal along (x, y, z) = (0.36, 0.92, 0.11). The harvesting figure e₃₁,f²/ε is under 0.1 GPa.", "The largest shear coefficient of any cut is 0.3 pC/N in size, with the field along any direction normal to c, and the shear in the plane normal to the field. The crystal isn't polar, so an equal pressure on all sides gives no polarisation.", "No total e here reaches 0.1 C/m², and two programs' values can differ by 0.02 C/m², so e and the figures that follow from it are rough.", "A comparison in PBEsol, with a U of 3.5 eV on Ru, on the crystal relaxed again, gave no result. Under a small strain the magnetic atoms' orbitals changed their filling, so the response couldn't be followed. That relaxation, and any run in PBEsol with phonons or Berry phases, count in this record's times, but not in its values.", "The remaining notes are on the crystal's structure and ground state.", "Without a U, the gap in r²SCAN of a compound with moments on an open d shell can be several times too narrow.", "The ground state leaves out spin–orbit coupling, which is strong on Ru, and can change or remove the moments, and with them the order and any gap."]}, "run_times": {"this_property": ["r²SCAN finite-difference Γ-point phonons with their ground state (56 atoms, 72 k-points, spin-polarised): 40 min on 16 vCPUs (AMD EPYC).", "r²SCAN single point with Berry-phase polarisation, 27 runs (56 atoms, spin-polarised): from 37 s to 4.7 min (both of those: 5×5×5 k-mesh) on 16 vCPUs (AMD EPYC), summing to 90 min.", "HSE06 single point (56 atoms, 3×3×3 k-mesh, spin-polarised): 2.8 min on 16 vCPUs (AMD EPYC).", "HSE06 DFPT permittivity and Born charges with their ground state, unfinished (56 atoms, 3×3×3 k-mesh, spin-polarised): 10 h on 32 vCPUs (AMD EPYC).", "PBEsol+U single point, 3 runs (56 atoms, 3×3×3 k-mesh, spin-polarised): 1.9 to 2.2 min each on 4 vCPUs (AMD EPYC), summing to 6.2 min.", "PBEsol+U search for the lowest filling of the orbitals, 2 runs (56 atoms, 4 k-points, spin-polarised, light settings): 4.3 to 6.5 min each on 16 vCPUs (AMD EPYC).", "PBEsol+U single point, 3 runs (56 atoms, 3×3×3 k-mesh, spin-polarised): 60 s to 2.5 min each on 4 vCPUs (AMD EPYC), summing to 5.9 min.", "PBEsol+U single point, 2 runs (56 atoms, 3×3×3 k-mesh, spin-polarised): 22 to 23 s each on 16 vCPUs (AMD EPYC).", "PBEsol+U single point (56 atoms, 72 k-points, spin-polarised): 35 s on 16 vCPUs (AMD EPYC).", "PBEsol+U single point with band energies, 2 runs (56 atoms, 72 k-points, bands at 61 k-points, spin-polarised): 2.2 to 2.3 min each on 16 vCPUs (AMD EPYC).", "PBEsol+U DFPT permittivity and Born charges with their ground state (56 atoms, 36 k-points, 4×4×4 k-mesh for the field's response in a reduced basis, spin-polarised): 12 min on 32 vCPUs (AMD EPYC).", "PBEsol+U relaxation, 4 runs (56 atoms, spin-polarised): from 37 s (3×3×3 k-mesh, 2 steps) to 66 s (3×3×3 k-mesh, 6 steps) on 16 vCPUs (AMD EPYC), summing to 3.6 min.", "PBEsol+U single point with band energies, 2 runs (56 atoms, 96 k-points, spin-polarised): 60 s (bands at 8 k-points) and 99 s (bands at 32 k-points) on 16 vCPUs (AMD EPYC).", "PBEsol+U DFPT Γ-point phonons, permittivity and Born charges with their ground state (56 atoms, 36 k-points, further k-points of its own for the field's response, spin-polarised): 20 min on 16 vCPUs (AMD EPYC).", "PBEsol+U single point with Berry-phase polarisation, 4 runs (56 atoms, 4×4×4 k-mesh, spin-polarised): 35 to 92 s each on 16 vCPUs (AMD EPYC), summing to 4.6 min.", "Together these used 375 vCPU-hours."]}}